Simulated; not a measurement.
{"formula": "RhRuF6", "space_group": "R-3", "property": "dielectric response", "method": {"name": "r²SCAN finite displacements for the vibrations and the Born charges, by forces and Berry phases, and HSE06 perturbation theory for the electronic permittivity, at 0 K, in its magnetic order and averaged over that order's domains", "program": "dft", "known_error": "In our tests of this method on magnetic insulators in which HSE06 gave a value, most of them with a U, the electronic permittivity was typically 5% from the measured one (12 crystals, whose mean errors reached 10%), and the static one typically 7% (15, many measured at room temperature, whose mean errors reached 21%), but no tested crystal had a moment on a 4d or 5d metal."}, "notes": ["Perturbation theory here doesn't take r²SCAN with spin, so the electronic permittivity is HSE06's, on the same structure.", "The indices and the reflectance, at normal incidence, hold well below the gap and above the vibrations, and the polarisability is by Clausius and Mossotti's relation. A single permittivity is a mean over directions, and the single index and the reflectance follow from the mean electronic permittivity. The principal indices are listed lowest first, and the birefringence is their spread.", "Tensors have x along a and y in the plane of a and b, and a Born tensor is that of the atom at its site's listed position, with a row for each direction of the field.", "The listed frequencies are harmonic, at Γ and transverse, with each degenerate set given once. Stability away from Γ wasn't calculated.", "The remaining notes are on the crystal's structure and ground state.", "r²SCAN can choose the wrong magnetic order, or give one to a crystal that really has none."], "caution": "Some of these results are doubtful; see the notes after them.", "structure": {"cell": {"a": 4.935, "c": 13.653}, "sites": [["Rh", "3a", 0, 0, 0], ["Ru", "3b", 0, 0, 0.5], ["F", "18f", 0.0048, 0.3414, 0.2508]], "relaxed_in": "r²SCAN", "starting_structure": "a calculated one from the Open Quantum Materials Database"}, "values": {"static_permittivity": 5.35, "electronic_permittivity": 3.91, "ionic_permittivity": 1.44, "refractive_index": 1.98, "principal_refractive_indices": [1.949, 1.949, 2.035], "birefringence": 0.085, "reflectance_below_the_gap": 0.108, "electronic_polarisability_Å3_per_formula_unit": 11.3, "static_permittivity_tensor": [[5.06, 0, 0], [0, 5.06, 0], [0, 0, 5.93]], "electronic_permittivity_tensor": [[3.8, 0, 0], [0, 3.8, 0], [0, 0, 4.14]], "born_charges_e": [{"site": "Rh", "mean": 3.29, "tensor": [[3.08, -0.42, 0], [0.42, 3.08, 0], [0, 0, 3.69]]}, {"site": "Ru", "mean": 2.46, "tensor": [[2.19, 1.14, 0], [-1.14, 2.19, 0], [0, 0, 3.02]]}, {"site": "F", "mean": -0.96, "tensor": [[-1.03, -0.67, 0.92], [-0.43, -0.73, 0.5], [0.69, 0.6, -1.12]]}], "infrared_active_frequencies_cm-1": [209, 239, 254, 262, 440, 451, 540, 547], "permittivity_that_each_adds": [0.01, 0.06, 0.07, 0.04, 0.0, 0.02, 0.49, 0.74], "other_optical_frequencies_cm-1": [163, 245, 317, 339, 506, 520], "highest_polar_longitudinal_frequency_cm-1": 631}, "ground_state": {"method": "r²SCAN", "program": "dft", "energy_above_hull_meV_per_atom": 0, "magnetic_order": "antiferromagnetic", "kind_of_order_is_decided_in_this_method": false}, "notes_on_the_results": {"notes": ["Of the 1.44 that the ions add to the mean permittivity, 0.74 comes from the vibration at 547 cm⁻¹ (kinetic energy 77% F, 12% Ru and 11% Rh) and 0.49 from that at 540 cm⁻¹ (81% F and 11% Ru). The polar vibrations' mean frequency, weighted by what each adds and taken over inverse squares, is 479 cm⁻¹. That leaves out those under 254 cm⁻¹, which together add only 0.07.", "The lowest optical vibration's kinetic energy is 100% F, and the highest one's 77% F, 12% Ru and 11% Rh.", "Where the gap without exact exchange is narrow or closed, as it is here, HSE06's electronic permittivity can be far off.", "The structure's symmetry forbids piezoelectricity.", "For comparison, the crystal was relaxed again and calculated wholly in PBEsol, with a U of 3.5 eV on Ru. Its volume there is 0.3% smaller. Its gap on the k-mesh is then 1.46 eV. That gives a mean electronic permittivity of 5.42 and a static one of 6.81, with the lowest vibration at 158 cm⁻¹. That relaxation, and any run in PBEsol with phonons or Berry phases, count in this record's times, but not in its values.", "The remaining notes are on the crystal's structure and ground state.", "The magnetic order is undecided, since the lowest states are too close to rank with confidence.", "Without a U, the gap in r²SCAN of a compound with moments on an open d shell can be several times too narrow.", "The ground state leaves out spin–orbit coupling, which is strong on Ru, and can change or remove the moments, and with them the order and any gap."]}, "run_times": {"this_property": ["r²SCAN finite-difference Γ-point phonons with their ground state (16 atoms, 120 k-points, spin-polarised): 3.0 min on 16 vCPUs (AMD EPYC).", "r²SCAN single point with Berry-phase polarisation, 25 runs (16 atoms, 280 k-points, spin-polarised): 9 s to 1.7 min each on 16 vCPUs, summing to 17 min.", "HSE06 single point (16 atoms, 48 k-points, spin-polarised): 22 s on 16 vCPUs (AMD EPYC).", "HSE06 DFPT permittivity and Born charges with their ground state (16 atoms, 48 k-points, further k-points of its own for the field's response, spin-polarised): 5.0 min on 32 vCPUs (Intel Xeon).", "PBEsol+U single point, 4 runs (16 atoms, spin-polarised): from 6 s (32 k-points, light settings) to 11 s (60 k-points) on 4 vCPUs (AMD EPYC), summing to 34 s.", "PBEsol+U single point (16 atoms, 200 k-points, spin-polarised): 13 s on 16 vCPUs (AMD EPYC).", "PBEsol+U search for the lowest filling of the orbitals, 2 runs (16 atoms, 18 k-points, spin-polarised, light settings): 4 to 34 s each on 4 vCPUs (AMD EPYC).", "PBEsol+U relaxation (16 atoms, 60 k-points, spin-polarised, 5 steps): 12 s on 16 vCPUs (AMD EPYC).", "PBEsol+U single point with band energies, 3 runs (16 atoms, 200 k-points, spin-polarised): from 18 s (bands at 36 k-points) to 30 s (bands at 197 k-points) on 16 vCPUs (AMD EPYC), summing to 71 s.", "PBEsol+U DFPT Γ-point phonons, permittivity and Born charges with their ground state (16 atoms, 120 k-points, further k-points of its own for the field's response, spin-polarised): 2.3 min on 16 vCPUs (Intel Xeon).", "Together these used 9.2 vCPU-hours."]}}